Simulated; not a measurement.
{"formula": "Rh2AuZn9", "space_group": "P4/mmm", "property": "Mössbauer parameters", "of": {"nucleus": "197Au"}, "method": {"name": "r²SCAN", "program": "dft", "known_error": "Those of linear gold(I) were 11 to 38% too small, and those of square-planar gold(III) up to 1.9 mm/s off, most of all where the measured one is near zero."}, "notes": ["Spin–orbit coupling is left out, which can move the gradients at and beside Au. In our tests it moved some heavy elements' by next to nothing, and Bi's in Bi₂Se₃ by over half.", "The line was fitted to shifts from −1.47 to +2.45 mm/s, so one outside that range may be further off."], "structure": {"cell": {"a": 3.805, "c": 11.539}, "sites": [["Rh", "2g", 0, 0, 0.342], ["Au", "1a", 0, 0, 0], ["Zn", "1c", 0.5, 0.5, 0], ["Zn", "2e", 0, 0.5, 0.5], ["Zn", "2h", 0.5, 0.5, 0.3347], ["Zn", "4i", 0, 0.5, 0.1765]], "relaxed_in": "r²SCAN", "starting_structure": "a calculated one from the Alexandria database"}, "values": {"sites": {"Au": {"isomer_shift_mm_per_s": null, "quadrupole_splitting_mm_per_s": 0.29, "Vzz_1e21_V_per_m2": 2.78, "asymmetry": 0, "Vzz_axis": "along c"}}}, "ground_state": {"method": "r²SCAN", "program": "dft", "energy_above_hull_meV_per_atom": 24, "magnetic_order": "none"}, "notes_on_the_results": {"notes": ["The parameters are for atoms at rest. Velocities are for the γ ray of 77.3 keV. The splitting has the sign of eQVzz, for the ground level's tabulated quadrupole moment Q of +547 mb (Stone, IAEA, INDC(NDS)-0833, 2021).", "At Au the isomer shift comes out as +3.44 mm/s.", "At Au, a coarser mesh of k-points changes the quadrupole splitting by 0.04 mm/s.", "By Löwdin's projections in the DFT code, Au's d orbitals hold 9.77 electrons, and dxy + dx²−y² − (dxz + dyz)/2 − dz² is −0.01, with z along the axis of Vzz. These counts move charge from anions to cations, so they compare only between sites with like neighbours, and to about 0.03 electron. A positive imbalance makes Vzz more positive, but uneven p orbitals, which aren't counted, often outweigh it.", "The isomer shift is against a source in Pt, from the density at the nucleus by a straight line that is fitted to the measured shifts of 12 sites. It misses those by nearly a fifth of their range, so the shift isn't given as a value."]}, "run_times": {"this_property": ["r²SCAN single point with electric field gradients (12 atoms, 1,152 k-points): 53 s on 4 vCPUs (Intel Xeon).", "r²SCAN single point with electric field gradients on a coarser k-mesh as a check (12 atoms, 486 k-points): 55 s on 4 vCPUs (Intel Xeon).", "r²SCAN single point (12 atoms, 486 k-points): 28 s on 4 vCPUs (AMD EPYC).", "Together these used 9.1 vCPU-minutes."]}}